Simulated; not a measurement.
{"formula": "SrNiF6", "space_group": "R-3m", "property": "point defect", "of": {"defect": "Mn on Ni's site"}, "method": {"name": "HSE06 supercell at one k-point, with the atoms held where r²SCAN left them after a search in PBEsol, and corrected for its size", "program": "VASP 6.6.1, with our DFT code for the band gap and the permittivities, and pydefect 0.10.1 for the correction", "known_error": "Twelve levels of V to Ni in five semiconductors, none an oxide or halide, lay 0.2 eV too near the valence band on average and up to 0.75."}, "notes": ["Charges from +3 to +1 were calculated, in a supercell of 72 atoms whose images lie 9.7 Å apart. There, at one mean-value k-point, away from Γ, VASP relaxed 15 defect structures with PBEsol, and then, with r²SCAN, the best at each charge that the defect held. A relaxation stops, often at its first step in the second functional, once it is predicted to gain under 4 meV more in the first or 8 meV in the second, and that gain is counted. One that runs out of steps may have up to 50 meV left. The size correction (after Kumagai and Oba) uses a static permittivity of 7.5 to 10.2 by axis.", "The host's Ni may turn high-spin beside a defect, which wasn't sought, so lower states may have been missed.", "The remaining notes are on the crystal's structure and ground state.", "The gap of a halide in r²SCAN is typically 25 to 35% too narrow, by our tests."], "caution": "Some of these results are doubtful; see the notes after them.", "structure": {"cell": {"a": 7.106, "c": 6.625}, "sites": [["Sr", "3a", 0, 0, 0], ["Ni", "3b", 0, 0, 0.5], ["F", "18h", 0.115, 0.885, 0.6614]], "relaxed_in": "r²SCAN", "starting_structure": "a measured one from the Crystallography Open Database"}, "values": {"stable_charges": null, "transition_levels": null}, "ground_state": {"method": "r²SCAN", "program": "our DFT code", "energy_above_hull_meV_per_atom": 0, "magnetic_order": "none"}, "notes_on_the_results": {"notes": ["VASP then ran HSE06 on three of the defect's structures and on the perfect cell, with the atoms held. Those are the states that were stable in r²SCAN or might become so, with any other spin that lay lowest in PBEsol but that neither of the two could hold, and the hybrid hasn't tested any other charge. The valence-band top is the perfect cell's highest level, moved by r²SCAN's step from its k-point to the true top, and the gap of 3.9 eV is HSE06's by our DFT code.", "Its levels in HSE06 aren't settled, since not every run finished soundly.", "Counting from the valence-band top, the study from r²SCAN's energies, in the same gap, has (+3/+1) unsettled at 0.52 eV; (+1/0) not settled. Not all of that study's levels are settled.", "These further numbers aren't settled. A state at a charge of +3 isn't counted, since some of the charge is in a band. HSE06 has only that state, and so no level.", "The remaining notes are on the crystal's structure and ground state.", "An estimate puts this formula's other structure higher. It rests on a stored DFT result in our DFT code's r²SCAN."]}, "run_times": {"this_property": ["Our DFT code, r²SCAN single point (8 atoms, 100 k-points): 7 s on 4 vCPUs (AMD EPYC).", "Our DFT code, HSE06 single point with band energies (8 atoms, 5×5×5 k-mesh, bands at 3 k-points): 30 s on 16 vCPUs (AMD EPYC).", "Our DFT code, r²SCAN single point with band energies (8 atoms, 176 k-points, bands at 4 k-points): 6 s on 4 vCPUs (AMD EPYC).", "Our DFT code, r²SCAN DFPT Γ-point phonons, permittivity and Born charges with their ground state (8 atoms, 160 k-points, further k-points of its own for the field's response): 22 s on 16 vCPUs (AMD EPYC).", "pydefect, finite-size charge corrections, 21 runs: 2 to 3 s each on 4 vCPUs, summing to 58 s.", "Its runs, timed or not, include those on the perfect crystal, and the semilocal search for the defect's structures."]}}